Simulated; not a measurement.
{"formula": "LaPtSiN", "space_group": "P4/nmm", "property": "electric field gradients and quadrupole couplings", "method": {"name": "r²SCAN", "program": "dft", "known_error": "In our tests on 74 crystals, 83 quadrupole couplings of various elements lay typically 10% from the measured ones, and within 25% four times in five, though small ones can be far off."}, "notes": ["The gradients are for atoms at rest. Vzz is the tensor's principal value of largest size. A coupling is the size of eQVzz/h, for the isotope's tabulated quadrupole moment Q (Stone, IAEA, INDC(NDS)-0833, 2021).", "Spin–orbit coupling is left out, which can move the gradients at and beside Pt. In our tests it moved some heavy elements' by next to nothing, and Bi's in Bi₂Se₃ by over half."], "caution": "Some of these results are doubtful; see the notes after them.", "structure": {"origin_choice": 2, "cell": {"a": 3.972, "c": 8.492}, "sites": [["La", "2c", 0.25, 0.25, 0.3452], ["Pt", "2a", 0.75, 0.25, 0], ["Si", "2c", 0.25, 0.25, 0.8353], ["N", "2c", 0.25, 0.25, 0.631]], "relaxed_in": "r²SCAN", "starting_structure": "a calculated one from the Alexandria database"}, "values": {"sites": {"La": {"Vzz_1e21_V_per_m2": -11.1, "asymmetry": 0.0, "isotope": "139La", "quadrupole_coupling_size_MHz": 55.3, "highest_NQR_line_MHz": 11.9}, "Pt": {"Vzz_1e21_V_per_m2": null}, "Si": {"Vzz_1e21_V_per_m2": -2.78, "asymmetry": 0.0}, "N": {"Vzz_1e21_V_per_m2": -1.05, "asymmetry": 0.0, "Vzz_axis": "along c (towards a neighbouring Si)", "isotope": "14N", "quadrupole_coupling_size_MHz": 0.521, "highest_NQR_line_MHz": 0.391}}}, "ground_state": {"method": "r²SCAN", "program": "dft", "energy_above_hull_meV_per_atom": 20, "magnetic_order": "none"}, "notes_on_the_results": {"notes": ["In 10²¹ V/m², Vzz comes out as −17.5 (asymmetry 0.00) at Pt. That isn't given as a value, since it's what is left of large parts that cancel, on which our codes have disagreed.", "By Löwdin's projections, N's p orbital along the axis of Vzz holds 1.41 electrons, and the two across it 1.43 each on average. These counts move charge from anions to cations, so they compare only between sites with like neighbours, and to about 0.03 electron. In our tests an imbalance of under 0.2 electron followed the gradient poorly.", "At La and Si, a coarser mesh of k-points may change the gradient by up to a quarter, or by 0.04 × 10²¹ V/m² where it is small."]}, "run_times": {"this_property": ["r²SCAN single point with electric field gradients (8 atoms, 2,904 k-points): 16 s on 16 vCPUs (AMD EPYC).", "r²SCAN single point with electric field gradients (8 atoms, 1,440 k-points): 21 s on 4 vCPUs (AMD EPYC).", "r²SCAN single point (8 atoms, 648 k-points): 13 s on 4 vCPUs (AMD EPYC).", "Together these used 6.5 vCPU-minutes."]}}